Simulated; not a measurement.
{"step": "NiCp(NO)* → Ni(cyclo[CCHCHCHCH])(NO)* + H*", "covered_by": "CH3*, 6 in the cell, or 5.2 a nm²", "abbreviations": {"Cp": "cyclopentadienyl, C5H5"}, "face": "NiSi₂(111)", "about": "Part of a network of reactions for the thermal atomic layer deposition of NiSi2 on itself. The slab was cut from the crystal at rev-vdW-DF2's lattice (a = 5.437 Å), and is 10.9 Å thick, with its lowest 50% of atoms held and Si outermost. In rev-vdW-DF2 it had the lowest surface energy of 18 endings of 9 low-index faces that aren't polar, each in its smallest cell, at chemical potentials midway between those of the film's equilibria with its two neighbouring solids. In rev-vdW-DF2's tests of this slab with Cl, CO and an adatom, a finer k-mesh than the energies' moved an energy of adsorption by up to 0.02 eV (2.5%), a wider cell (where the site was the same) by 0.009 eV (1.1%), and more held layers by 0.01 eV (1.2%), where the percentages are of those energies' mean size.", "method": "Plane-wave PAW DFT in our DFT code. rev-vdW-DF2 made the structures and vibrations, from starts that learned potentials proposed, and r²SCAN+rVV10, optB88-vdW and RPBE are single points on those structures. optB88-vdW is close kin to rev-vdW-DF2, so their agreement shows little. RPBE has no dispersion, so it binds large fragments too weakly, to the slab and to each other. A star marks what is adsorbed. Energies are electronic, with no zero-point energy unless they say so. PET-MAD ran with D3 dispersion. The slab is Ni36Si72, with its lowest 54 atoms held, in a cell of 1.15 nm² by 30 Å, with a dipole correction. Its k-mesh is 2×2 shifted for structures and 3×3 shifted for energies, which are extrapolated from a Gaussian smearing of 0.2 eV. Each energy had a search for lower electronic states. rev-vdW-DF2's also tested for a magnet, and the other methods have spin only where it found one. In a bond or a structure the slab's atoms are marked (s) and the layer's (l), and z is from the slab's highest atom under the layer alone. Atoms count as bonded within 1.22 times the sum of their covalent radii plus 0.1 Å, and hollows of different stacking aren't told apart. Wavenumbers are with the slab held still, so by the reduced mass the stretch of a bond to one of its atoms is too low, by up to about half where that atom is much the lighter. The layer is held still too, so the stretch of a heavy atom's bond to one of its light atoms can be several times too low. The layer's copies are spectators, and whatever the equation names is added to them. Every structure has that same count, which stay whole on the slab but are arranged anew, and its energy is taken against the layer alone, as its own search arranged it, which needn't be the lowest way. What is added can squeeze the spectators into the rest of a small cell, which can cost more than on a wide face at this coverage. Only a metal atom that is added, bare or in a complex, may bond to spectators, and not if one of its ligands is their like. Any other bond to one counts as another species, and so as another step. Whether such a layer would form, or last at a process's temperature, isn't tested here. Each reactant and product is at its lowest found, in a cell of its own with the whole layer. But NiCp(NO)* was sought by landing the free molecule, so a lower form may lie behind a barrier. A path may pass through such a form, and the values still count from the given one.", "the_layer_alone_in_rev-vdW-DF2": {"copies_by_their_bonds": {"C to 1 Si": 6}}, "search": "The learned potential PET-MAD began 18 scans and 40 guesses with the bonds half made, tried tops in 112 further arrangements of the spectators, and refined the lowest. DFT tried 3 of its lowest paths, and a lower one may exist. Moves between sites, of the spectators too, are taken to be faster than the step.", "known_errors": ["Against 15 barriers of small molecules on Ru, Rh, Ir and NiAl, derived from measurements (three are those of functionals that match molecular beams, one of them RPBE), the mean absolute error was 0.41 eV (46% of the mean size) in rev-vdW-DF2, 0.50 (55%) in r²SCAN+rVV10, 0.35 (39%) in optB88-vdW and 0.16 (18%) in RPBE. On average rev-vdW-DF2 put the 7 from the gas 0.56 eV (77%) too low, the 5 splittings on the surface 0.29 eV (31%) too low and the 3 recombinations 0.28 eV (22%) too high. In rev-vdW-DF2, 29 differences between them of over 0.2 eV (0.87 on average) were 58% off, and 86% had the right sign. So rev-vdW-DF2 missed our pass mark (0.2 eV and 25%, with differences under 50% off and 85% right in sign). RPBE met it. Trends between faces are barely tested. No measured case had a halogen, a precursor or a large ligand, or was on Mo or a silicide.", "In all 26 whole reactions that were checked against tabulated enthalpies (of metal halides, carbonyls and RuO₄), all four methods put the way from the gaseous precursor to the film too far uphill, by a mean 1.6 to 1.9 eV a molecule (47% to 57% of the mean size). Their spread doesn't show this error, and how it's shared among the steps is unknown.", "That check is of clean faces. Among spectators only two values were checked, water's binding among O on Ru and CO's barrier to burning among O on Rh (with 0.44 of a layer, against the measured 0.5), and the mean absolute error was 0.18 eV (20% of the mean size) in rev-vdW-DF2, 0.33 (37%) in r²SCAN+rVV10, 0.18 (21%) in optB88-vdW and 0.27 (30%) in RPBE. These are too few for a pass.", "A lower arrangement may exist. A fragment that is no step's reactant has seldom had such a start.", "Of 161 random states and tops on covered faces, a search twice as long from another seed found one lower by over 0.1 eV for 29 (18%), by 1.12 eV at most, and only a higher one for 25. It found one for 1 of the 2 that had none.", "In 14 random cases with no spin in the narrower cells, VASP's r²SCAN+rVV10 gave the saddles' heights over their two ends within 0.008 eV of this program's on average (1.0% of their mean size), and 0.04 eV at worst."], "outcome": "The top is a saddle that was converged on DFT's forces, with a negative curvature along its mode. DFT relaxations from its two sides gave the structures before and after it. Those could stop at 0.05 eV/Å, so either may be a shelf and no true minimum.", "top_above_the_reactants_eV": {"covered": {"rev-vdW-DF2": 1.47, "r²SCAN+rVV10": 1.65, "optB88-vdW": 1.59, "RPBE": 1.31, "range": "0.34 eV, 23% of their mean size (0.18 eV without RPBE)"}, "clean": {"rev-vdW-DF2": 1.26, "r²SCAN+rVV10": 1.39, "optB88-vdW": 1.31, "RPBE": 1.41}}, "top_above_the_free_molecule_eV": {"covered": {"rev-vdW-DF2": 0.47, "r²SCAN+rVV10": 0.32, "optB88-vdW": 0.37, "RPBE": 2.12, "range": "1.80 eV, 220% of their mean size (0.15 eV without RPBE)", "signs": "agree"}, "clean": {"rev-vdW-DF2": -0.28, "r²SCAN+rVV10": -0.44, "optB88-vdW": -0.4, "RPBE": 1.22}}, "rise_of_the_top_from_the_clean_face_eV": {"rev-vdW-DF2": 0.74, "r²SCAN+rVV10": 0.76, "optB88-vdW": 0.77, "RPBE": 0.9, "range": "0.16 eV, 20% of their mean size (0.03 eV without RPBE)", "signs": "agree"}, "entrance": "PET-MAD pressed the molecule through the layer onto the slab and lifted it off in several ways, and DFT relaxed only the highest point of the lowest one or two, with the height of its centre held and springs that keep its bonds from stretching far, which can raise it. A point whose layer then moved by over 0.8 Å is passed over, so the easiest way in may be lower. It lay 3.0 Å from the slab, and at -0.28 eV against the free molecule in rev-vdW-DF2. So no clear barrier over the gas was seen, but the potential may hide one further in. The layer moved by up to 0.5 Å in that relaxation, so a point further in may lie higher.", "rates": {"about": "By transition-state theory, at kT/h over the highest in free energy of the top and the two sides, with no tunnelling, diffusion or count of equivalent paths. Where two fragments meet, a constant is per site, and is to be multiplied by both coverages. The adsorbate's atoms vibrate harmonically on a rigid slab, with imaginary modes and those under 50 cm⁻¹ raised to that, which understates the entropy of what is loosely bound. They leave out the layer's own vibrations and the entropy of its arrangements. The products apart have no energy here, so no rise to them is counted.", "°C": [200, 300, 400], "forward": {"rev-vdW-DF2_zero_point_change_to_the_top_eV": -0.19, "rev-vdW-DF2_prefactor_over_the_top_at_300_°C_per_s": "2.3e+14", "log10_rate_constant_per_s": {"rev-vdW-DF2": [0.6, 3.1, 4.9], "r²SCAN+rVV10": [-1.3, 1.5, 3.5], "optB88-vdW": [-0.6, 2.1, 4.0], "RPBE": [2.3, 4.5, 6.1], "range": [3.6, 3.0, 2.6], "range_without_RPBE": [1.9, 1.6, 1.4]}}, "from_the_gas": {"about": "Of an ideal gas that is trapped at every collision, and then either leaves or takes this step, on 15 sites a nm². It assumes a free way to where the path begins, which may be a ready hole in the layer, so the real chance may be orders of magnitude lower.", "collisions_per_site_and_s_at_10_Pa": [6500.0, 5900.0, 5500.0], "log10_chance_per_collision_if_the_way_in_is_free": {"rev-vdW-DF2": [-6.9, -6.1, -5.6], "r²SCAN+rVV10": [-5.3, -4.9, -4.5], "optB88-vdW": [-5.9, -5.3, -4.9], "RPBE": [-24.5, -20.7, -17.9], "range": [19.2, 15.8, 13.4], "range_without_RPBE": [1.6, 1.2, 1.1]}}}, "in_rev-vdW-DF2": {"apart": {"NiCp(NO)*": "Ni to 1 Si; N to 1 Ni and 1 Si; O to 1 Si", "H*": "H to 1 Si"}, "along_the_path": {"before": {"eV_against_the_top_on_the_structures_mesh": -1.0, "parting_C10–H11_Å": 1.1, "bonded": "Ni to 1 Ni and 2 Si; C to 1 Si"}, "top": {"eV_against_the_top_on_the_structures_mesh": 0.0, "parting_C10–H11_Å": 1.52, "bonded": "Ni to 1 Ni and 2 Si; C to 1 Si; H to 1 Ni"}, "after": {"eV_against_the_top_on_the_structures_mesh": -0.62, "parting_C10–H11_Å": 2.41, "bonded": "Ni to 1 Ni and 2 Si; C to 1 Si; H to 1 Ni"}}, "at_the_top": {"bonds_to_the_slab_Å": {"Ni1–Si(s)": [2.46, 2.46], "Ni1–Ni(s)": [2.5], "C10–Si(s)": [1.88], "H11–Ni(s)": [1.77]}, "own_bonds_Å": {"Ni1–C2": 2.13, "C2–C4": 1.43, "C4–C6": 1.4, "C6–C8": 1.41, "C2–C10": 1.48, "C8–C10": 1.42, "Ni1–N12": 1.67, "N12–O13": 1.17}, "bader_charge_e": -0.87, "bader_charges_e": {"Ni1": 0.35, "C2": -0.16, "C4": -0.04, "C6": -0.04, "C8": -0.05, "C10": -0.74, "N12": 0.06, "O13": -0.39}, "work_function_eV": {"the_layer_alone": 4.17, "with_it": 4.21}, "wavenumbers_cm-1": "1125i 51 54 70 88 101 120 155 192 203 222 246 320 368 561 567 611 727 749 788 817 837 851 884 986 1030 1058 1085 1112 1181 1266 1317 1401 1426 1742 3074 3106 3123 3168", "to_the_nearest_spectators_Å": ["H9–H(l) 2.13", "N12–H(l) 2.57", "H3–C(l) 2.60"], "structure_Å": "Ni1 0.00 0.00 1.54; C2 -1.98 0.15 2.31; H3 -2.14 1.14 1.89; C4 -1.95 -0.06 3.72; H5 -1.62 0.68 4.45; C6 -2.46 -1.33 4.01; H7 -2.52 -1.78 5.00; C8 -2.85 -1.95 2.81; H9 -3.18 -2.97 2.70; C10 -2.60 -1.06 1.72; H11 -3.76 -0.58 0.87; N12 1.11 -0.27 2.75; O13 1.86 -0.67 3.56; Ni(s) -0.51 -0.32 -0.88; Si(s) 1.39 -1.34 0.01; Si(s) -0.42 1.89 0.03; Si(s) -2.36 -1.46 -0.10; Ni(s) -4.35 -0.27 -0.77; H(l) -4.97 -4.08 2.34; H(l) 2.27 1.96 2.23; C(l) -4.57 2.08 1.95"}}, "notes": ["The two faces' tops are bound in unlike ways, so their difference includes a change of path.", "In RPBE the reactant lies above the free molecule at this structure, so barriers and rates from that state mean little there."], "run_times": ["a search for a fragment's layers with the learned potential PET-MAD (180 atoms): 7,710 s on 16 vCPUs (AMD EPYC).", "anneals by molecular dynamics, and relaxations with a learned potential, and not DFT (132 atoms): 97 s on one shared H100.", "relaxations with a learned potential, and not DFT (132 atoms): 1 s on one shared H100.", "rev-vdW-DF2 relaxation of a slab in our DFT code, 3 runs (132 atoms): 87 to 113 s each on 16 vCPUs (AMD EPYC).", "rev-vdW-DF2 single point on a slab in our DFT code, with a search for lower electronic states, 4 runs (132 to 145 atoms): 112 to 593 s each on 16 vCPUs (AMD EPYC, Intel Xeon).", "a search for a fragment's poses with the learned potential PET-MAD (121 atoms): 2,072 s on 16 vCPUs (Intel Xeon).", "a search for a step's saddles with the learned potential PET-MAD, 2 runs (121 to 145 atoms): 2,479 to 2,494 s each on 16 vCPUs (AMD EPYC, Intel Xeon).", "a search for a fragment's poses among spectators with the learned potential PET-MAD (145 atoms): 1,542 s on 16 vCPUs (AMD EPYC).", "rev-vdW-DF2 search for a saddle and its ends in our DFT code, with the learned potential PET-MAD choosing the steps (145 atoms): 4,312 s on 16 vCPUs (Intel Xeon).", "r²SCAN+rVV10 single point on a slab in our DFT code, with a search for lower electronic states, 2 runs (132 to 145 atoms): 295 to 345 s each on 16 vCPUs (Intel Xeon).", "optB88-vdW single point on a slab in our DFT code, with a search for lower electronic states, 2 runs (132 to 145 atoms): 90 to 144 s each on 16 vCPUs (AMD EPYC, Intel Xeon).", "RPBE single point on a slab in our DFT code, with a search for lower electronic states, 2 runs (132 to 145 atoms): 96 to 179 s each on 16 vCPUs (Intel Xeon).", "rev-vdW-DF2 force constants of an adsorbate by finite differences in our DFT code, 3 runs (145 atoms): 594 to 1,401 s each on 16 vCPUs (AMD EPYC, Intel Xeon)."]}